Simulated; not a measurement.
{"formula": "HgIn2NpCl6", "space_group": "R3", "property": "refractive index and optical absorption", "method": {"name": "r²SCAN+rVV10 by independent particles, moved to HSE06's gap, without excitons, local fields, phonons or spin–orbit coupling", "program": "dft", "known_error": "We have no test on magnets, and in our tests on 54 other crystals with direct gaps over 1.2 eV, it missed the refractive index measured below the gap by 3% on average."}, "notes": ["In a magnet one shift for all transitions is crude, and those within an ion's own shell, which colour many such crystals, are missing. With Np, spin–orbit coupling could lower the edge by anything from almost nothing to about 1.2 eV, and no value from this spectrum is corrected for that. If p, d or f levels of Hg and Np form a band edge, spin–orbit coupling mixes them, which can brighten a weak or forbidden transition, though not one that parity forbids. r²SCAN+rVV10 misplaces the f levels of Np, so the transitions from or to them are unreliable.", "Spin–orbit coupling, which is left out, splits a partly filled f shell, and may change the gap and this spectrum markedly.", "The onsets share the error of HSE06's gap. We have no test on such magnets, and in our tests on four magnetic dioxides of actinides HSE06 missed the measured gap by 0.3 eV on average.", "Coordinates of k are in the reciprocal axes of the conventional cell.", "The remaining notes are on the crystal's structure and ground state.", "A partly filled 5f shell has several states in r²SCAN, and a calculation can end in one that is up to 0.1 eV per atom above the lowest, with another gap and another ranking of the magnetic orders.", "The ground state's moments on neptunium are the spins alone, without the orbital moments that spin–orbit coupling brings. The real moments on neptunium, and their order, may be quite different, or they may vanish.", "r²SCAN puts the filled 5f levels of neptunium too high and the empty ones too low, so the real gap may be much wider than r²SCAN's, as it was by 1.5 to 2 eV in our tests of three dioxides.", "r²SCAN+rVV10 can choose the wrong magnetic order, or give one to a crystal that really has none."], "caution": "The crystal's structure or ground state is in some doubt; see the notes after the results.", "values": {"refractive_index_at_long_wavelengths": 2.01, "electronic_permittivity": 4.03, "refractive_index_at_589_nm": 2.31, "refractive_index_at_589_nm_by_polarisation": {"across c": 2.21, "along c": 2.5}, "birefringence_at_long_wavelengths": 0.108, "birefringence_at_589_nm": 0.291, "abbe_number": null, "onset_of_direct_absorption_at_1_per_μm_eV": 2.12, "onset_above_band_gap_eV": 0.07, "onset_of_direct_absorption_at_10_per_μm_eV": 2.31, "direct_absorption_at_589_nm_per_μm": 0, "efficiency_of_an_ideal_solar_cell_0.5_μm_thick_by_direct_absorption_percent": 16.2}, "structure": {"cell": {"a": 7.269, "c": 22.682}, "sites": [["Hg", "3a", 0, 0, 0], ["In", "3a", 0, 0, 0.149], ["In", "3a", 0, 0, 0.6886], ["Np", "3a", 0, 0, 0.5123], ["Cl", "9b", 0.0946, 0.3286, 0.4458], ["Cl", "9b", 0.1008, 0.764, 0.2451]], "relaxed_in": "r²SCAN+rVV10", "starting_structure": "a calculated one from the Alexandria database"}, "ground_state": {"method": "r²SCAN+rVV10", "program": "dft", "energy_above_hull_meV_per_atom": 172, "magnetic_order": "ferromagnetic", "kind_of_order_is_decided_in_this_method": false}, "notes_on_the_results": {"notes": ["Every transition is moved up by 0.86 eV, which makes the least direct gap 2.12 eV, as in HSE06. The band gap in HSE06 is 2.05 eV, and without phonons nothing is absorbed between the two.", "The transition across r²SCAN+rVV10's least direct gap, at a point near k = (0.1, 0.15, 0.01), is weak: its Kane energy 2|p|²/m is 0.03 eV, as a mean over polarisations (0.02 across c and 0.04 along c). The first transition at that point whose mean Kane energy is 1 eV or more lies 2.30 eV higher.", "The polarisations' onsets lie close together: their spread, from where one reaches 1 per μm to where all do, is 0.02 eV.", "Up to 9 eV, the mean ε₂, smoothed by 0.1 eV, has 5 peaks, of which the lowest in energy and the most prominent are 1.3 at 2.3 eV, 1.0 at 2.8 eV, 5.9 at 5.2 eV and 5.0 at 7.0 eV.", "The mean index doesn't rise from 656 nm to 486, where it is 2.15 and 2.12, so it has no Abbe number.", "Sunlight (AM1.5G) offers 13.5 mA/cm² above the band gap of 2.05 eV, of which a film 500 nm thick on a mirror, with no reflection at its front, absorbs 10.1 by direct transitions. With only the radiative loss of a perfect absorber with that gap, a film's efficiency would be 16.2%.", "The remaining notes are on the crystal's structure and ground state.", "The crystal's relaxation moved far from the starting structure.", "The magnetic order is undecided, since the lowest states are too close to rank with confidence. The spins lie 7.3 Å or more apart and hardly couple, so they would be paramagnetic at all but the lowest temperatures.", "The gap depends on the order: in r²SCAN+rVV10 and on the same k-points, another state, with opposed spins and no net moment, has a gap that is 0.07 eV wider."]}, "run_times": {"this_property": ["HSE06 single point with band energies, 2 runs (10 atoms, 25 k-points, bands at 4 k-points, spin-polarised): 4.7 to 7.2 min each on 16 vCPUs (Intel Xeon).", "PBEsol+U single point, 3 runs (10 atoms, 2×2×2 k-mesh, spin-polarised): 18 to 79 s each on 4 vCPUs (Intel Xeon), summing to 2.1 min.", "PBEsol+U search for the lowest filling of the orbitals (10 atoms, 2×2×2 k-mesh, spin-polarised, light settings): 2.7 min on 4 vCPUs (Intel Xeon).", "r²SCAN+rVV10 single point with independent-particle optics, 2 runs (10 atoms, 128 k-points, spin-polarised): 1.9 min (1 k-point for the optics, 30 empty bands) and 8.1 min (72 empty bands, k·p interpolation between the k-points) on 16 vCPUs (Intel Xeon).", "Together these used 6.1 vCPU-hours."]}}